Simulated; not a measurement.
{"formula": "Sb2S3", "space_group": "C2/m", "property": "Bader charges", "method": {"name": "r²SCAN+rVV10, with Bader's analysis of the density", "program": "our DFT code", "known_error": "In our tests on over 100 crystals, our DFT code's and VASP's mean charges of an element differed by 0.01 e in the median, and by about 0.3 e at most, in perchlorates, where our DFT code's match a calculation with all the electrons."}, "notes": ["Sites are numbered by element in the order of the structure's list, and are given only where an element's atoms differ by 0.05 e or more.", "A Bader charge is not an oxidation state: in a salt it's usually smaller, and in an alloy it also counts how the atoms share the space.", "Our own script averages the atoms' charges, and gives any maximum of the density on a bond between two like atoms of a non-metal or metalloid to those atoms.", "The values leave out spin–orbit coupling.", "The remaining notes are on the crystal's structure and ground state.", "The gap in r²SCAN+rVV10 is typically 20 to 30% too narrow, by our tests."], "caution": "The crystal's structure or ground state is in some doubt; see the notes after the results.", "structure": {"cell": {"a": 13.762, "b": 3.805, "c": 11.176, "beta": 80.95}, "sites": [["Sb", "4i", 0.1284, 0, 0.4894], ["Sb", "4i", 0.2847, 0, 0.8319], ["S", "4i", 0.1342, 0, 1.0729], ["S", "4i", 0.2925, 0, 0.3682], ["S", "4i", 0.4263, 0, 0.6556]], "relaxed_in": "r²SCAN+rVV10", "starting_structure": "a guess, made by putting other elements into a known structure and scaling its cell"}, "values": {"mean_charges_e": {"Sb": 1.26, "S": -0.84}, "charges_of_unlike_sites_e": {"S1": -0.8, "S2": -0.87, "S3": -0.85}, "mean_basin_volumes_Å3": {"Sb": 22.5, "S": 29.2}}, "ground_state": {"method": "r²SCAN+rVV10", "program": "our DFT code", "energy_above_hull_meV_per_atom": 50, "magnetic_order": "none"}, "notes_on_the_results": {"notes": ["The basins leave out 8% of the cell, where the density is under 0.001 electrons per bohr³.", "The remaining notes are on the crystal's structure and ground state.", "The crystal's relaxation moved far from the starting structure.", "Started from a learned potential's guess instead, DFT relaxes the crystal into another form, with space group C2/m and 26.08 Å³ per atom, which is 12 meV per atom lower.", "The crystal lies 50 meV per atom above another structure of this formula, one from the Materials Project in space group Pnma."]}, "run_times": {"this_property": ["Our DFT code, r²SCAN+rVV10 single point with Bader charges (10 atoms, 144 k-points): 8 s on 16 vCPUs (AMD EPYC)."]}}